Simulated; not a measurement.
{"formula": "HoErO2S", "space_group": "P3m1", "property": "effective masses", "method": {"name": "r²SCAN without spin–orbit coupling or phonons, as the bare bands' conductivity masses, averaged over each edge's carriers at 300 K", "program": "Our DFT code and BoltzTraP2 26.3.1", "known_error": "We have no test with 4f electrons in the core, and in our tests against HSE06 with spin–orbit coupling, r²SCAN's mean masses were 8% off for the electrons of 12 semiconductors and 13% off for the holes of nine, which were mostly too light."}, "notes": ["A carrier's mass is the harmonic mean over directions.", "The distance to the next band is the least at one k-point, among the states within 0.1 eV of the edge.", "Real 4f levels, which are left out, can lie within the gap, and then take the place of a band edge.", "The remaining notes are on the crystal's structure and ground state.", "Ho and Er are calculated as trivalent, with their 4f electrons held in the core, so those moments and levels are left out. Their PAW files are pslibrary's, regenerated with an added f projector that was set by agreement with VASP.", "The gap in r²SCAN is usually too narrow, but the 4f levels that are left out, above all Pr's and Tb's, can really lie inside a wide gap, and make the real one narrower still."], "values": {"electron_mass_mₑ": 0.67, "electron_masses_by_direction_mₑ": {"in the ab plane": 0.62, "along c": 0.82}, "electron_density_of_states_mass_mₑ": 1.1, "effective_density_of_conduction_states_at_300_K_per_cm3": 2.7e+19, "conduction_bottom_at": "K", "distance_to_the_next_conduction_band_eV": 2.28, "hole_mass_mₑ": 1.1, "hole_masses_by_direction_mₑ": {"in the ab plane": 0.75, "along c": 5.7}, "hole_density_of_states_mass_mₑ": 2.8, "effective_density_of_valence_states_at_300_K_per_cm3": 1.2e+20, "valence_top_at": "A", "distance_to_the_next_valence_band_eV": 0.0}, "structure": {"cell": {"a": 3.75, "c": 6.537}, "sites": [["Ho", "1a", 0, 0, 0], ["Er", "1b", "1/3", "2/3", 0.433], ["O", "1a", 0, 0, 0.3466], ["O", "1b", "1/3", "2/3", 0.0888], ["S", "1c", "2/3", "1/3", 0.7156]], "relaxed_in": "r²SCAN", "starting_structure": "a calculated one from the Open Quantum Materials Database"}, "ground_state": {"method": "r²SCAN", "program": "our DFT code", "energy_above_hull_meV_per_atom": 0, "magnetic_order_without_4f_moments": "none"}, "notes_on_the_results": {"notes": ["Two bands meet at the valence top, to within 5 meV."]}, "run_times": {"this_property": ["Our DFT code, r²SCAN single point with band energies, 5 runs (5 atoms, 144 k-points): from 9 s (bands at 180 k-points) to 16 s (bands at 94 k-points) on 4 vCPUs (Intel Xeon), summing to 64 s.", "BoltzTraP2, band interpolation and Boltzmann transport (5 atoms, 4 bands, 485 irreducible k-points): 10 s on 4 vCPUs (Intel Xeon).", "Together these used 4.9 vCPU-minutes."]}}